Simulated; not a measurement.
{"formula": "YGeSb", "space_group": "Cmcm", "property": "Bader charges", "method": {"name": "r²SCAN, with Bader's analysis of the density", "program": "our DFT code", "known_error": "In our tests on over 100 crystals, our DFT code's and VASP's mean charges of an element differed by 0.01 e in the median, and by about 0.3 e at most, in perchlorates, where our DFT code's match a calculation with all the electrons."}, "notes": ["A Bader charge is not an oxidation state: in a salt it's usually smaller, and in an alloy it also counts how the atoms share the space.", "Our own script averages the atoms' charges, and gives any maximum of the density on a bond between two like atoms of a non-metal or metalloid to those atoms.", "Electrons between the atoms, as in an electride, count as an atom's unless the density has a maximum there.", "The values leave out spin–orbit coupling."], "values": {"mean_charges_e": {"Y": 1.66, "Ge": -1.06, "Sb": -0.6}, "mean_basin_volumes_Å3": {"Y": 16.5, "Ge": 27.1, "Sb": 28.9}}, "structure": {"cell": {"a": 4.318, "b": 16.529, "c": 4.065}, "sites": [["Y", "4c", 0, 0.1, 0.25], ["Ge", "4c", 0, 0.4512, 0.25], ["Sb", "4c", 0, 0.7479, 0.25]], "relaxed_in": "r²SCAN", "starting_structure": "a calculated one from the Alexandria database"}, "ground_state": {"method": "r²SCAN", "program": "our DFT code", "energy_above_hull_meV_per_atom": 142, "magnetic_order": "none"}, "run_times": {"this_property": ["Our DFT code, r²SCAN single point with Bader charges (6 atoms, 576 k-points): 21 s on 4 vCPUs (AMD EPYC)."]}}